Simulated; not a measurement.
{"material": "amorphous Fe₃₄Co₂₈P₂₄Si₁₄", "nominal_atomic_percent": {"Co": 28.0, "Fe": 34.0, "P": 24.0, "Si": 14.0}, "how_its_cells_were_made": "The learned potential PET-OMat-S 1.0 cooled 4 melts of about 100 atoms (starting temperature 1500 to 1700 K) at 16 to 19 K/ps, with its pressure corrected to DFT's, to 45% of their starting temperature, and then to 300 K in a few ps. VASP, in r²SCAN at one k-point, with collinear spin from a ferromagnetic start, then relaxed each glass's atoms and volume at 0 K. So fast a quench leaves more disorder than a real glass has, and the composition may really crystallise or unmix.", "cell": "Number 4 of 4. One cell's values scatter about the glass's.", "atoms_in_the_cell": {"Co": 28, "Fe": 34, "P": 24, "Si": 14}, "structure": {"method": "A learned potential's quench, relaxed in r²SCAN by VASP.", "cubic_cell_side_angstrom": 10.455, "positions_angstrom": {"Co": [[8.13, 3.05, 7.28], [8.73, 3.45, 2.51], [2.38, 5.43, 1.92], [5.5, 3.26, 7.73], [6.9, 0.76, 0.27], [4.77, 8.49, 8.17], [1.85, 3.14, 3.15], [1.82, 9.04, 4.63], [8.54, 6.43, 9.86], [5.75, 8.06, 3.87], [10.2, 8.47, 10.37], [3.33, 10.45, 8.83], [3.53, 0.32, 1.02], [4.97, 5.19, 2.43], [4.67, 2.74, 3.4], [8.6, 2.55, 9.8], [3.01, 7.09, 6.65], [7.17, 1.42, 2.93], [7.47, 8.57, 10.34], [1.67, 5.6, 8.39], [10.23, 3.72, 4.44], [8.49, 8.03, 3.7], [1.89, 8.1, 8.95], [6.36, 0.28, 5.12], [8.76, 5.66, 7.43], [7.97, 4.54, 4.98], [9.12, 5.75, 2.99], [1.42, 9.61, 1.94]], "Fe": [[10.23, 0.69, 0.08], [8.76, 8.23, 7.99], [2.02, 2.1, 9.79], [0.29, 3.12, 0.88], [0.53, 10.25, 8.17], [6.28, 2.64, 5.49], [0.26, 5.9, 0.59], [2.57, 0.81, 3.7], [7.19, 5.39, 1.36], [1.89, 4.77, 5.34], [10.14, 4.41, 9.04], [1.73, 3.16, 7.36], [4.93, 0.17, 3.26], [0.59, 8.06, 6.74], [9.79, 6.21, 5.2], [8.66, 9.84, 1.74], [3.4, 6.84, 3.94], [6.98, 4.58, 9.23], [6.95, 10.09, 8.46], [3.38, 3.14, 1.2], [0.69, 7.16, 2.9], [3.69, 8.37, 0.3], [5.16, 5.9, 7.46], [5.83, 9.2, 1.49], [5.12, 0.75, 7.18], [3.78, 4.29, 9.18], [4.18, 9.37, 5.52], [7.2, 6.96, 5.94], [5.53, 6.51, 10.33], [8.8, 10.37, 4.69], [2.49, 0.82, 6.27], [10.16, 1.64, 6.26], [10.22, 1.36, 3.0], [4.82, 2.05, 9.96]], "P": [[0.39, 4.62, 2.53], [1.43, 2.47, 5.18], [1.86, 4.44, 10.27], [10.41, 6.92, 8.7], [1.66, 1.43, 1.59], [5.29, 1.57, 1.62], [3.3, 4.83, 7.04], [4.93, 7.15, 5.66], [4.39, 1.36, 5.08], [7.08, 9.68, 3.38], [6.84, 1.86, 8.76], [5.21, 9.89, 9.85], [2.61, 9.19, 7.15], [8.96, 8.36, 5.81], [8.9, 9.99, 9.31], [4.68, 7.25, 2.03], [6.82, 4.76, 6.75], [1.67, 7.63, 0.87], [3.43, 4.51, 3.74], [3.51, 2.08, 8.08], [8.64, 1.67, 1.3], [0.31, 10.08, 5.81], [8.8, 4.41, 0.38], [1.44, 6.95, 5.06]], "Si": [[10.35, 9.35, 3.46], [10.18, 4.11, 6.65], [5.32, 4.22, 0.44], [3.6, 6.64, 9.03], [10.33, 2.07, 8.5], [3.4, 9.05, 2.93], [7.94, 0.8, 6.71], [6.99, 6.19, 3.69], [8.49, 2.27, 4.68], [1.69, 10.0, 10.22], [8.81, 7.41, 1.47], [6.43, 9.03, 6.56], [6.84, 7.17, 8.42], [6.65, 3.8, 3.23]]}}, "density": {"method": "The volume that VASP's r²SCAN gave after the learned potential's quench.", "known_error": "Against 31 measured amorphous metals it was 3% high on average, and its root-mean-square error in a change was 9%.", "g_per_cm3": 6.81}}